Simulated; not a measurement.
{"formula": "Ir2AgSn4", "space_group": "R-3m", "property": "plasma frequency and Fermi velocity", "method": {"name": "r²SCAN", "program": "The DFT code and BoltzTraP2 26.3.1", "known_error": "In our tests on 28 metals, its plasma frequencies missed the measured ones by 13% in the median and were mostly too high, most of all in the magnets Fe and FeSn, at 1.7 and 2.6 times the measured."}, "notes": ["BoltzTraP2 interpolated the bands from 144 irreducible k-points. The sums over the Fermi surface are at 300 K, without spin–orbit coupling. The plasma frequency is Drude's, unscreened. All electrons are taken to have one mean free path λ, which isn't calculated. Correlations that make electrons heavier are left out."], "values": {"plasma_frequency_eV": 5.37, "rms_fermi_velocity_1e5_m_per_s": 7.66, "resistivity_times_mean_free_path_1e-16_ohm_m2": 13.6, "lowest_plasma_frequency_eV": 2.91, "highest_plasma_frequency_eV": 6.25, "resistivity_times_mean_free_path_along_best_axis_1e-16_ohm_m2": 10.2, "resistivity_times_mean_free_path_along_worst_axis_1e-16_ohm_m2": 40.8}, "structure": {"cell": {"a": 4.31, "c": 28.085}, "sites": [["Ir", "6c", 0, 0, 0.0992], ["Ag", "3a", 0, 0, 0], ["Sn", "6c", 0, 0, 0.1986], ["Sn", "6c", 0, 0, 0.3912]], "relaxed_in": "r²SCAN", "starting_structure": "a calculated one from the Alexandria database"}, "ground_state": {"method": "r²SCAN", "program": "dft", "energy_above_hull_meV_per_atom": 67, "magnetic_order": "none"}, "notes_on_the_results": {"notes": ["The plasma frequency is 6.25 eV in the ab plane and 2.91 along c, with a root mean square of 5.37. On their own k-mesh, these sums have 0.41 states per eV and atom at the Fermi level.", "The resistivity times λ is 10.2 × 10⁻¹⁶ Ω m² in the ab plane and 40.8 along c, with a harmonic mean of 13.6."]}, "run_times": {"this_property": ["r²SCAN single point with band energies, 2 runs (7 atoms, 392 k-points): 26 s (bands at 66 k-points) and 38 s (bands at 144 k-points) on 4 vCPUs (Intel Xeon).", "r²SCAN single point with band energies (7 atoms, 392 k-points, bands at 320 k-points): 7 s on 16 vCPUs (AMD EPYC).", "BoltzTraP2, band interpolation and Boltzmann transport, 2 runs (7 atoms, 6 bands): 6 s (66 irreducible k-points) and 8 s (144 irreducible k-points) on 4 vCPUs (AMD EPYC).", "Together these used 7.1 vCPU-minutes."]}}